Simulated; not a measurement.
{"formula": "C12H8F2OS", "space_group": "P-1", "property": "Bader charges", "method": {"name": "r²SCAN+rVV10, with Bader's analysis of the density", "program": "our DFT code", "known_error": "In our tests on over 100 crystals, our DFT code's and VASP's mean charges of an element differed by 0.01 e in the median, and by about 0.3 e at most, in perchlorates, where our DFT code's match a calculation with all the electrons."}, "notes": ["Sites are numbered by element in the order of the structure's list, and are given only where an element's atoms differ by 0.05 e or more.", "A Bader charge is not an oxidation state: in a salt it's usually smaller, and in an alloy it also counts how the atoms share the space.", "Our own script averages the atoms' charges, and gives any maximum of the density on a bond between two like atoms of a non-metal or metalloid to those atoms.", "The remaining notes are on the crystal's structure and ground state.", "In a crystal of molecules, the gap in r²SCAN+rVV10 was typically 35 to 45% narrower than by G₀W₀ in our tests."], "values": {"mean_charges_e": {"C": -0.03, "H": 0.09, "O": -1.31, "S": 2.3, "F": -0.67}, "charges_of_unlike_sites_e": {"C1": -0.01, "C2": -0.01, "C3": 0.03, "C4": -0.01, "C5": -0.2, "C6": 0.02, "C7": 0.02, "C8": -0.19, "C9": 0.0, "C10": 0.03, "C11": -0.02, "C12": -0.01}, "mean_basin_volumes_Å3": {"C": 10.5, "H": 6.2, "O": 18.0, "S": 7.1, "F": 15.6}}, "structure": {"cell": {"a": 6.769, "b": 8.596, "c": 8.732, "alpha": 110.18, "beta": 95.48, "gamma": 88.51}, "sites": [["C", "2i", 0.1501, 0.2114, 0.1247], ["C", "2i", 0.1689, 0.1983, 0.2798], ["C", "2i", 0.1733, 0.364, 0.1053], ["C", "2i", 0.2119, 0.3361, 0.4199], ["C", "2i", 0.2136, 0.4979, 0.2463], ["C", "2i", 0.235, 0.4902, 0.4046], ["C", "2i", 0.2762, 0.6503, 0.5358], ["C", "2i", 0.2808, 0.7855, 0.4814], ["C", "2i", 0.3079, 0.6823, 0.7037], ["C", "2i", 0.3105, 0.9473, 0.5828], ["C", "2i", 0.3418, 0.8445, 0.8093], ["C", "2i", 0.3424, 0.9758, 0.7504], ["H", "2i", 0.1144, 0.1031, 0.0172], ["H", "2i", 0.1467, 0.0783, 0.2905], ["H", "2i", 0.1584, 0.3755, -0.015], ["H", "2i", 0.2246, 0.3248, 0.5402], ["H", "2i", 0.3062, 0.5816, 0.7517], ["H", "2i", 0.3105, 0.0488, 0.5362], ["H", "2i", 0.3656, 0.8683, 0.9398], ["H", "2i", 0.3687, 0.1016, 0.8334], ["O", "2i", 0.2346, 0.7868, 0.1436], ["S", "2i", 0.2422, 0.7074, 0.2648], ["F", "2i", -0.0107, 0.7308, 0.2851], ["F", "2i", 0.4953, 0.6742, 0.2615]], "relaxed_in": "r²SCAN+rVV10", "starting_structure": "a measured one from the Crystallography Open Database"}, "ground_state": {"method": "r²SCAN+rVV10", "program": "our DFT code", "energy_above_hull_meV_per_atom": 290, "magnetic_order": "none"}, "notes_on_the_results": {"notes": ["The basins leave out 2% of the cell, where the density is under 0.001 electrons per bohr³."]}, "run_times": {"this_property": ["Our DFT code, r²SCAN+rVV10 single point with Bader charges (48 atoms, 96 k-points): 35 s on 16 vCPUs (AMD EPYC)."]}}